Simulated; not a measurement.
{"formula": "Ca2MnIr4P3", "space_group": "P-4m2", "property": "altermagnetism and spin splitting", "method": {"name": "r²SCAN", "program": "dft", "known_error": "Its classing of a given order agreed with a second analysis for all 137 antiferromagnets in our tests, so it is as sure as the calculated order and structure."}, "notes": ["In the calculated order, spins are opposed in all of the Mn–Mn pairs at 4.06 Å and in none at 5.74 Å. The real crystal's pattern can be another.", "The values leave out spin–orbit coupling.", "The remaining notes are on the crystal's structure and ground state.", "r²SCAN can give a metal moments that are too large, or that the real one lacks, and can choose the wrong order."], "values": {"is_altermagnet": false, "largest_spin_moment_within_a_sphere_μB": 3.34}, "structure": {"cell": {"a": 4.061, "c": 9.846}, "sites": [["Ca", "2g", 0, 0.5, 0.2485], ["Mn", "1a", 0, 0, 0], ["Ir", "1c", 0.5, 0.5, 0.5], ["Ir", "1d", 0, 0, 0.5], ["Ir", "2g", 0, 0.5, 0.8651], ["P", "1b", 0.5, 0.5, 0], ["P", "2g", 0, 0.5, 0.6348]], "relaxed_in": "r²SCAN", "starting_structure": "a calculated one from the Alexandria database"}, "ground_state": {"method": "r²SCAN", "program": "dft", "energy_above_hull_meV_per_atom": 64, "magnetic_order": "antiferromagnetic"}, "notes_on_the_results": {"notes": ["It isn't an altermagnet, since a translation takes one spin's atoms to the other's, which makes the two spins' bands the same at every k-point. None of the orders that were searched is one."]}}